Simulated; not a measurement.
{"formula": "Ba3Ta2O7", "space_group": "Cmmm", "property": "electric field gradients and quadrupole couplings", "method": {"name": "r²SCAN+rVV10", "program": "dft", "known_error": "In our tests on 74 crystals, 83 quadrupole couplings of various elements lay typically 10% from the measured ones, and within 25% four times in five, though small ones can be far off."}, "notes": ["The gradients are for atoms at rest. Vzz is the tensor's principal value of largest size. A coupling is the size of eQVzz/h, for the isotope's tabulated quadrupole moment Q (Stone, IAEA, INDC(NDS)-0833, 2021). A site's number counts its element's sites in the structure's order.", "Spin–orbit coupling is left out, which can move the gradients at and beside Ta. In our tests it moved some heavy elements' by next to nothing, and Bi's in Bi₂Se₃ by over half."], "caution": "Some of these results are doubtful; see the notes after them.", "structure": {"cell": {"a": 4.023, "b": 27.117, "c": 4.025}, "sites": [["Ba", "2a", 0, 0, 0], ["Ba", "4i", 0, 0.158, 0], ["Ta", "4j", 0, 0.4227, 0.5], ["O", "2c", 0.5, 0, 0.5], ["O", "4i", 0, 0.4243, 0], ["O", "4j", 0, 0.0756, 0.5], ["O", "4j", 0, 0.3515, 0.5]], "relaxed_in": "r²SCAN+rVV10", "starting_structure": "a calculated one from the Alexandria database"}, "values": {"sites": {"Ba1": {"Vzz_1e21_V_per_m2": 0.89, "asymmetry": 0.01, "isotope": "137Ba", "quadrupole_coupling_size_MHz": 5.11, "highest_NQR_line_MHz": 2.55}, "Ba2": {"Vzz_1e21_V_per_m2": 5.62, "asymmetry": 0.01, "isotope": "137Ba", "quadrupole_coupling_size_MHz": 32.1, "highest_NQR_line_MHz": 16.0}, "Ta": {"Vzz_1e21_V_per_m2": null}, "O1": {"Vzz_1e21_V_per_m2": 1.1, "asymmetry": 0.01, "Vzz_axis": "along b (towards a neighbouring Ta)", "isotope": "17O", "quadrupole_coupling_size_MHz": 0.679, "highest_NQR_line_MHz": 0.204}, "O2": {"Vzz_1e21_V_per_m2": 1.03, "asymmetry": 0.2, "Vzz_axis": "along c (towards a neighbouring Ta)", "isotope": "17O", "quadrupole_coupling_size_MHz": 0.635, "highest_NQR_line_MHz": 0.189}, "O3": {"Vzz_1e21_V_per_m2": 1.01, "asymmetry": 0.21, "Vzz_axis": "along a (towards a neighbouring Ta)", "isotope": "17O", "quadrupole_coupling_size_MHz": 0.624, "highest_NQR_line_MHz": 0.186}, "O4": {"Vzz_1e21_V_per_m2": -1.62, "asymmetry": 0.01, "Vzz_axis": "along b (towards a neighbouring Ta)", "isotope": "17O", "quadrupole_coupling_size_MHz": 1.0, "highest_NQR_line_MHz": 0.301}}}, "ground_state": {"method": "r²SCAN+rVV10", "program": "dft", "energy_above_hull_meV_per_atom": 78, "magnetic_order": "none"}, "notes_on_the_results": {"notes": ["In 10²¹ V/m², Vzz comes out as −1.76 (asymmetry 0.14) at Ta. That isn't given as a value, since it changes much with the k-points.", "At O2, a coarser mesh of k-points changes the gradient by 8%.", "At O3, a coarser mesh of k-points changes the gradient by 6%.", "By Löwdin's projections, O1's p orbital along the axis of Vzz holds 1.65 electrons, and the two across it 1.67 each on average; O2's p orbital along the axis of Vzz holds 1.63 electrons, and the two across it 1.67 each on average; O4's p orbital along the axis of Vzz holds 1.66 electrons, and the two across it 1.64 each on average. These counts move charge from anions to cations, so they compare only between sites with like neighbours, and to about 0.03 electron. In our tests an imbalance of under 0.2 electron followed the gradient poorly.", "At Ba1 and Ba2, a coarser mesh of k-points may change the gradient by up to a quarter, or by 0.04 × 10²¹ V/m² where it is small.", "The remaining notes are on the crystal's structure and ground state.", "Another structure of this formula, one from Alexandria in space group I4/mmm, lies 58 meV per atom below the crystal."]}, "run_times": {"this_property": ["r²SCAN+rVV10 single point with electric field gradients, 2 runs (12 atoms): 12 s (528 k-points) and 17 s (960 k-points) on 16 vCPUs (AMD EPYC).", "r²SCAN+rVV10 single point (12 atoms, 384 k-points): 28 s on 16 vCPUs (AMD EPYC).", "Together these used 15 vCPU-minutes."]}}